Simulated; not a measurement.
{"formula": "BiVO4", "space_group": "I4_1/a", "property": "effective masses", "method": {"name": "r²SCAN without spin–orbit coupling or phonons, as the bare bands' conductivity masses, averaged over each edge's carriers at 300 K", "program": "The DFT code and BoltzTraP2 26.3.1", "known_error": "Without spin–orbit coupling, masses in compounds of Tl, Pb, Bi, Po or At can be far off, and in our tests on two lead chalcogenides were about four times the measured ones or more."}, "notes": ["A carrier's mass is the harmonic mean over directions.", "The distance to the next band is the least at one k-point, among the states within 0.1 eV of the edge.", "Spin–orbit coupling on its heavy atoms can change the masses markedly.", "Coordinates of k are in the reciprocal axes of the conventional cell.", "The remaining notes are on the crystal's structure and ground state.", "With spin–orbit coupling a gap in r²SCAN is usually too narrow, so it needn't be nearer the real one than the gap without."], "values": {"electron_mass_mₑ": 1.4, "electron_masses_by_direction_mₑ": {"in the ab plane": 0.96, "along c": 8.2}, "electron_density_of_states_mass_mₑ": 4.5, "effective_density_of_conduction_states_at_300_K_per_cm3": 2.4e+20, "conduction_bottom_at": "near k = (0.5, 0.09, 0)", "distance_to_the_next_conduction_band_eV": 0.34, "hole_mass_mₑ": 1.3, "hole_masses_by_direction_mₑ": {"in the ab plane": 1.1, "along c": 1.9}, "hole_density_of_states_mass_mₑ": 4.5, "effective_density_of_valence_states_at_300_K_per_cm3": 2.4e+20, "valence_top_at": "near k = (0.35, 0.32, 0)", "distance_to_the_next_valence_band_eV": 0.48}, "structure": {"origin_choice": 2, "cell": {"a": 5.121, "c": 11.621}, "sites": [["Bi", "4a", 0, 0.25, 0.125], ["V", "4b", 0, 0.25, 0.625], ["O", "16f", 0.1391, 0.0011, 0.7037]], "relaxed_in": "r²SCAN", "starting_structure": "a calculated one from the Materials Project"}, "ground_state": {"method": "r²SCAN", "program": "dft", "energy_above_hull_meV_per_atom": 0, "magnetic_order": "none"}, "notes_on_the_results": {"notes": ["The remaining notes are on the crystal's structure and ground state.", "The crystal's relaxation began in space group C2/c with 12 atoms in the primitive cell, and ended within 0.03 Å of the higher symmetry of space group I4_1/a.", "Without spin–orbit coupling, a wide gap in r²SCAN of an oxide of Bi is typically within about 10% of the measured edge of absorption."]}, "run_times": {"this_property": ["r²SCAN single point with band energies, 2 runs (12 atoms, 75 k-points): 5 s (bands at 2 k-points) and 12 s (bands at 67 k-points) on 4 vCPUs (Intel Xeon).", "r²SCAN single point with band energies, 4 runs (12 atoms, 75 k-points): from 10 s (bands at 287 k-points) to 14 s (bands at 320 k-points) on 16 vCPUs (Intel Xeon), summing to 47 s.", "BoltzTraP2, band interpolation and Boltzmann transport (12 atoms, 4 bands, 578 irreducible k-points): 10 s on 4 vCPUs (AMD EPYC).", "Together these used 14 vCPU-minutes."]}}